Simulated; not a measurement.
{"formula": "Ca2BiZrO6", "space_group": "R3", "property": "electric field gradients and quadrupole couplings", "method": {"name": "r²SCAN", "program": "dft", "known_error": "In our tests on 74 crystals, none a known magnet or with a U, 83 quadrupole couplings lay typically 10% from the measured ones, but small ones can be far off, and in four salts with nearly degenerate d orbitals Fe's Mössbauer splittings were mostly 1.6 to 3 times too large."}, "notes": ["The gradients are for atoms at rest. Vzz is the tensor's principal value of largest size. A coupling is the size of eQVzz/h, for the isotope's tabulated quadrupole moment Q (Stone, IAEA, INDC(NDS)-0833, 2021, and for Bi arXiv:2503.19488). A site's number counts its element's sites in the structure's order. The gradients are calculated with harder PAW data than usual, which can change the gradients at elements other than Bi by about a tenth.", "Spin–orbit coupling is left out, which can move the gradients at and beside Bi. In our tests it moved some heavy elements' by next to nothing, and Bi's in Bi₂Se₃ by over half.", "The gradients are those of the magnetic state, whose order, uneven filling of the orbitals or slight distortion can give a site a gradient or an asymmetry that the structure's symmetry forbids. Where it makes a site's atoms differ, the largest is given. An NQR line leaves out the hyperfine field of that order, which would split it.", "The remaining notes are on the crystal's structure and ground state.", "r²SCAN can choose the wrong magnetic order, or give one to a crystal that really has none."], "caution": "The crystal's structure or ground state is in some doubt; see the notes after the results.", "structure": {"cell": {"a": 5.75, "c": 14.775}, "sites": [["Ca", "3a", 0, 0, 0], ["Ca", "3a", 0, 0, 0.4982], ["Bi", "3a", 0, 0, 0.2203], ["Zr", "3a", 0, 0, 0.7187], ["O", "9b", 0.0596, 0.7178, 0.7833], ["O", "9b", 0.0677, 0.3693, 0.2874]], "relaxed_in": "r²SCAN", "starting_structure": "a calculated one from the Alexandria database"}, "values": {"sites": {"Ca1": {"Vzz_1e21_V_per_m2": 2.89, "asymmetry": 0.0, "isotope": "43Ca", "quadrupole_coupling_size_MHz": 2.85, "highest_NQR_line_MHz": 0.61}, "Ca2": {"Vzz_1e21_V_per_m2": 2.01, "asymmetry": 0.0, "isotope": "43Ca", "quadrupole_coupling_size_MHz": 1.98, "highest_NQR_line_MHz": 0.425}, "Bi": {"Vzz_1e21_V_per_m2": 6.81, "asymmetry": 0.0, "Vzz_axis": "along c", "isotope": "209Bi", "quadrupole_coupling_size_MHz": 69.5, "highest_NQR_line_MHz": 11.6}, "Zr": {"Vzz_1e21_V_per_m2": 2.45, "asymmetry": 0.0, "isotope": "91Zr", "quadrupole_coupling_size_MHz": 10.4, "highest_NQR_line_MHz": 3.13}, "O1": {"Vzz_1e21_V_per_m2": 5.08, "asymmetry": 0.16, "isotope": "17O", "quadrupole_coupling_size_MHz": 3.14, "highest_NQR_line_MHz": 0.939}, "O2": {"Vzz_1e21_V_per_m2": 7.67, "asymmetry": 0.01, "isotope": "17O", "quadrupole_coupling_size_MHz": 4.75, "highest_NQR_line_MHz": 1.42}}}, "ground_state": {"method": "r²SCAN", "program": "dft", "energy_above_hull_meV_per_atom": 67, "magnetic_order": "antiferromagnetic"}, "notes_on_the_results": {"notes": ["By Löwdin's projections, Bi's p orbital along the axis of Vzz holds 0.55 electrons, and the two across it 0.55 each on average. These counts move charge from anions to cations, so they compare only between sites with like neighbours, and to about 0.03 electron. In our tests an imbalance of under 0.2 electron followed the gradient poorly.", "The remaining notes are on the crystal's structure and ground state.", "Each spin is spread over several atoms or lies between them. The spin density's absolute value adds up to 0.93 μB per formula unit, and the moments within atomic spheres, without their signs, to 0.72. The state that counts as parallel spins has a net moment of 0.92 μB per formula unit.", "In r²SCAN, a gap as narrow as this crystal's is often half the real one, or less.", "By the formula's charges, its Bi has a partly filled s shell, so in the real crystal those ions may split into two valences, and have no moments. In our tests the lowest forms of BaBiO₃, SrBiO₃ and BiO₂ had two Bi sites and no moments."]}, "run_times": {"this_property": ["r²SCAN single point with electric field gradients (20 atoms, 392 k-points, spin-polarised, 800 eV cutoff): 9.3 min on 4 vCPUs (Intel Xeon).", "r²SCAN single point (20 atoms, 392 k-points, spin-polarised): 11 min on 4 vCPUs (Intel Xeon).", "Together these used 81 vCPU-minutes."]}}